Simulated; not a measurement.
{"formula": "Ca3InP3", "space_group": "Pnma", "property": "point defect", "of": {"defect": "Mg on In's site"}, "method": {"name": "HSE06 supercell at one k-point, with the atoms held where r²SCAN left them after a search in PBEsol, and corrected for its size", "program": "VASP 6.6.1, with our DFT code for the band gap and the permittivities, and pydefect 0.10.1 for the correction"}, "notes": ["Charges from +1 to −1 were calculated, in a supercell of 84 atoms whose images lie 12.1 Å apart. There, at one mean-value k-point, away from Γ, VASP relaxed eight defect structures with PBEsol, and then, with r²SCAN, the best at each charge that the defect held. A relaxation stops, often at its first step in the second functional, once it is predicted to gain under 4 meV more in the first or 8 meV in the second, and that gain is counted. One that runs out of steps may have up to 50 meV left. The size correction (after Kumagai and Oba) uses a static permittivity of 16 to 22 by axis.", "Only the nearest neighbours are listed, so longer bonds may be left out.", "A shallow level's depth isn't the hybrid's own, since the model takes its mass and permittivity from the study in r²SCAN.", "The remaining notes are on the crystal's structure and ground state.", "The gap in r²SCAN is typically 20 to 30% too narrow, by our tests."], "caution": "Some of these results are doubtful; see the notes after them.", "structure": {"cell": {"a": 12.064, "b": 4.145, "c": 13.512}, "sites": [["Ca", "4c", 0.0665, 0.25, 0.1016], ["Ca", "4c", 0.2698, 0.25, 0.2896], ["Ca", "4c", 0.3471, 0.25, 0.0053], ["In", "4c", 0.0508, 0.25, 0.7], ["P", "4c", 0.0511, 0.25, 0.367], ["P", "4c", 0.1028, 0.25, 0.8865], ["P", "4c", 0.2526, 0.25, 0.6287]], "relaxed_in": "r²SCAN", "starting_structure": "a calculated one from the Materials Project"}, "values": {"host_band_gap_eV": 1.68, "stable_charges": [0, -1], "transition_levels": [{"charges": "0/-1", "above_valence_band_eV": 0.02, "below_conduction_band_eV": 1.66, "kind": "shallow acceptor"}]}, "ground_state": {"method": "r²SCAN", "program": "our DFT code", "energy_above_hull_meV_per_atom": 0, "magnetic_order": "none"}, "notes_on_the_results": {"notes": ["VASP then ran HSE06 on two of the defect's structures and on the perfect cell, with the atoms held. Those are the states that were stable in r²SCAN or might become so, and the hybrid hasn't tested any other charge. The valence-band top is the perfect cell's highest level, moved by r²SCAN's step from its k-point to the true top, and the gap of 1.7 eV is HSE06's by our DFT code.", "As the Fermi level rises through the gap, the defect's charge goes from 0 to −1. (0/−1) is shallow: no deeper state of its hole was found, and a hydrogen-like model with a calculated band mass of 0.44 free-electron masses binds it by roughly 0.019 eV. No positive state was found to be stable in the gap.", "Counting from the valence-band top, the study from r²SCAN's energies, in the same gap, has (0/−1) shallow, about 0.019 eV from the valence-band top by a hydrogen-like model.", "At a charge of −1, it has 4 P at 2.54 to 2.62 Å, where In had 4 P at 2.57 to 2.62 Å.", "In HSE06 some of the charge is in a band at a charge of 0, so that state is left out.", "These further numbers aren't settled. A state at a charge of 0 isn't counted, since some of the charge is in a band. If it is counted, then by HSE06's own states, at 0 and −1, (0/−1) lies 0.02 eV inside the valence band. The energy of so spread a hole depends on the cell. At its one k-point, the perfect crystal's highest filled level lies 0.21 eV below the valence-band top, and the hole gains up to 0.06 eV by exchange with itself."], "on_the_method": {"known_error": "Only two deep acceptors' levels were checked, which were 0.06 and 0.13 eV deeper than measured."}}, "run_times": {"this_property": ["Our DFT code, r²SCAN single point (28 atoms, 20 k-points): 23 s on 4 vCPUs (Intel Xeon 6975P-C).", "Our DFT code, HSE06 single point with band energies (28 atoms, 12 k-points, bands at 1 k-point): 2.0 min on 32 vCPUs (Intel Xeon).", "Our DFT code, r²SCAN single point with band energies (28 atoms, 32 k-points, bands at 4 k-points): 13 s on 16 vCPUs (Intel Xeon).", "Our DFT code, r²SCAN DFPT Γ-point phonons, permittivity and Born charges with their ground state (28 atoms, 40 k-points, 176-point k-mesh for the density and further k-points of its own for the field's response): 7.5 min on 16 vCPUs (AMD EPYC).", "pydefect, finite-size charge corrections, 9 runs: 2 to 3 s each on 4 vCPUs (AMD EPYC), summing to 20 s.", "Its runs, timed or not, include those on the perfect crystal, and the semilocal search for the defect's structures."]}}